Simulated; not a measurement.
{"material": "amorphous Al₀.₉Mg₀.₁O₁.₄₅ on SiGe", "family": "amorphous insulators on silicon, germanium and other cubic channels", "design": {"channel": "SiGe", "host": "Al", "guest": "Mg", "share": 0.1, "nitrogen": 0}, "what": "one periodic stack of amorphous Al₀.₉Mg₀.₁O₁.₄₅ and SiGe(001), with two interfaces", "formula": "Al54Mg6Ge44O103Si44", "method": "A stack is periodic, with two abrupt interfaces on SiGe(001), and has no native oxide, interlayer, hydrogen or fixed charge. The insulator has just enough extra anions to take the electrons of the faces' cut bonds. The channel is an unstrained, ordered cell of eight atoms, and not a random alloy. The insulator was melted and quenched between the faces by the learned potential PET-MAD, with every mass set to 25 u, under restraints that keep the channel whole, its back bonds free of anions, the anions apart and the film unpolarised. Then r²SCAN relaxed it for up to about eight steps at one k-point, with the channel's inner planes held, and lined up the two sides by the potentials at their atoms. The insulator's edges are medians over 6 cells of the glass alone, which PET-MAD quenched and r²SCAN relaxed. They are from PBE0 with 1/ε∞ of exact exchange, in one snapshot of PET-MAD's zero-point and 300 K vibrations. The channel's edges are HSE06's at r²SCAN's lattice, with the valence edge raised as spin–orbit coupling raises r²SCAN's. The code is our DFT code, but for the channel's lattice and spin–orbit shift and the glass's ε∞, which are VASP's.", "check_against_measurements": {"summary": "This method failed its check, against internal photoemission from one group on 12 channels and photoemission from seven groups on silicon. Between channels, a change in the insulator's conduction edge over the channel's valence edge was 0.68 eV off (root mean square), where 0.5 was allowed and predicting no change gives 0.70. A change of insulator was 0.69 eV off for electrons, against 0.64, and 0.87 for holes, against 0.92. Without silica, both were about twice as far off as predicting no change. Against internal photoemission, the conduction edges of insulators other than silica lay 0.5 eV too low on silicon, on average, and 0.5 eV too high on germanium. Barriers for holes were 0.7 eV too high on average, and Al₂O₃'s and HfO₂'s on silicon 0.9 to 2.3 eV too high. Nine of the alloy channels weren't compared, SiGe among them. The channel's gap, which the barrier for electrons subtracts, is unchecked, as are the density, the permittivity and the bonds.", "properties": {}}, "caveats": ["The potential feels no long-range field, and it sets where the ions near the interface end up, and so the interface's dipole. Melting eight pairs again in r²SCAN moved their mean barriers by up to 0.7 eV, and the standard errors leave that out.", "A stack has a gap if r²SCAN gives it over 0.3 eV at its one k-point. The others are averaged in, and the mean is unsound if they are the majority.", "By our own rule, a cell is partly crystallised if its cations' strongest Bragg peak is over half a perfect crystal's. Glassy ones have 0.15 to 0.4 of it, and some lie between.", "The hybrid's gaps of these glasses can miss those of real films by about 2 eV either way. Silica's is 9.9 eV against a measured 8.9 (Afanas'ev and Stesmans, 2000)."], "this_stack": {"electron_barrier_ev": 3.253, "hole_barrier_ev": 2.948, "r2scan_gap_at_one_k_point_ev": 1.039}, "mean_of_all_stacks": {"electron_barrier_ev": 1.833, "hole_barrier_ev": 4.37, "percent_with_a_gap": 100.0}, "partly_crystallised": false, "strongest_bragg_peak_of_the_cations": 0.265, "mean_atom_of_the_channel_faces": {"bonds_to_insulator_anions": 2.0, "bonds_to_insulator_cations": 0.062, "bonds_along_the_face": 0.0, "share_with_under_four_bonds": 0.0}, "largest_force_left_ev_angstrom": 0.113, "quench_ps": 13.8, "structure_from_learned_potential": {"lattice_angstrom": [[11.106, 0.0, 0.0], [0.0, 11.106, 0.0], [0.0, 0.0, 31.923]], "sites_fractional": [["Si", 0.0218, 0.0029, 0.4341], ["Ge", 0.2154, 0.2388, 0.4397], ["Si", 0.998, 0.5003, 0.4347], ["Ge", 0.3043, 0.7994, 0.438], ["Si", 0.509, 0.006, 0.4317], ["Ge", 0.7169, 0.2145, 0.4456], ["Si", 0.5259, 0.5054, 0.4392], ["Ge", 0.7291, 0.7247, 0.4264], ["Si", 0.1096, 0.3722, 0.3915], ["Ge", 0.376, 0.133, 0.3944], ["Si", 0.1388, 0.8772, 0.3918], ["Ge", 0.3871, 0.6256, 0.3968], ["Si", 0.6259, 0.3692, 0.395], ["Ge", 0.8757, 0.1192, 0.3966], ["Si", 0.6188, 0.8766, 0.3881], ["Ge", 0.8819, 0.6171, 0.388], ["Si", 0.9957, 0.244, 0.3488], ["Ge", 0.2508, 0.0073, 0.3479], ["Si", 0.0084, 0.7526, 0.3489], ["Ge", 0.2481, 0.5014, 0.3517], ["Si", 0.5026, 0.253, 0.3496], ["Ge", 0.7504, 0.0014, 0.3484], ["Si", 0.5005, 0.7455, 0.3476], ["Ge", 0.7453, 0.4946, 0.3479], ["Si", 0.1223, 0.125, 0.3044], ["Ge", 0.3778, 0.375, 0.3044], ["Si", 0.1223, 0.625, 0.3044], ["Ge", 0.3778, 0.875, 0.3044], ["Si", 0.6223, 0.125, 0.3044], ["Ge", 0.8778, 0.375, 0.3044], ["Si", 0.6223, 0.625, 0.3044], ["Ge", 0.8778, 0.875, 0.3044], ["Si", 0.0027, 0.0, 0.2609], ["Ge", 0.2472, 0.25, 0.2609], ["Si", 0.0027, 0.5, 0.2609], ["Ge", 0.2472, 0.75, 0.2609], ["Si", 0.5027, 0.0, 0.2609], ["Ge", 0.7472, 0.25, 0.2609], ["Si", 0.5027, 0.5, 0.2609], ["Ge", 0.7472, 0.75, 0.2609], ["Si", 0.1223, 0.375, 0.2174], ["Ge", 0.3778, 0.125, 0.2174], ["Si", 0.1223, 0.875, 0.2174], ["Ge", 0.3778, 0.625, 0.2174], ["Si", 0.6223, 0.375, 0.2174], ["Ge", 0.8778, 0.125, 0.2174], ["Si", 0.6223, 0.875, 0.2174], ["Ge", 0.8778, 0.625, 0.2174], ["Si", 0.0027, 0.25, 0.1739], ["Ge", 0.2472, 0.0, 0.1739], ["Si", 0.0027, 0.75, 0.1739], ["Ge", 0.2472, 0.5, 0.1739], ["Si", 0.5027, 0.25, 0.1739], ["Ge", 0.7472, 0.0, 0.1739], ["Si", 0.5027, 0.75, 0.1739], ["Ge", 0.7472, 0.5, 0.1739], ["Si", 0.1223, 0.125, 0.1305], ["Ge", 0.3778, 0.375, 0.1305], ["Si", 0.1223, 0.625, 0.1305], ["Ge", 0.3778, 0.875, 0.1305], ["Si", 0.6223, 0.125, 0.1305], ["Ge", 0.8778, 0.375, 0.1305], ["Si", 0.6223, 0.625, 0.1305], ["Ge", 0.8778, 0.875, 0.1305], ["Si", 0.0033, 0.0029, 0.0904], ["Ge", 0.2468, 0.2535, 0.0847], ["Si", 0.0002, 0.4979, 0.0863], ["Ge", 0.2486, 0.7527, 0.0881], ["Si", 0.5034, 0.0043, 0.0836], ["Ge", 0.7472, 0.2513, 0.086], ["Si", 0.4973, 0.5059, 0.0872], ["Ge", 0.7447, 0.7509, 0.0866], ["Si", 0.1143, 0.3761, 0.0399], ["Ge", 0.3858, 0.1406, 0.0398], ["Si", 0.1222, 0.8813, 0.0486], ["Ge", 0.3782, 0.6364, 0.0417], ["Si", 0.6193, 0.3841, 0.0458], ["Ge", 0.8899, 0.1275, 0.0458], ["Si", 0.629, 0.8781, 0.0397], ["Ge", 0.8779, 0.6271, 0.0445], ["Si", 0.0207, 0.2241, 0.9956], ["Ge", 0.2386, 0.0131, 0.0047], ["Si", 0.0031, 0.7574, 0.0062], ["Ge", 0.2079, 0.5472, 0.0026], ["Si", 0.5065, 0.2771, 0.9971], ["Ge", 0.8048, 0.9682, 0.0033], ["Si", 0.5226, 0.7394, 0.997], ["Ge", 0.7329, 0.5182, 0.001], ["O", 0.9758, 0.6181, 0.601], ["O", 0.2229, 0.4018, 0.8075], ["O", 0.5816, 0.8734, 0.6852], ["Al", 0.0027, 0.2798, 0.6997], ["O", 0.92, 0.4383, 0.4713], ["Al", 0.8163, 0.0458, 0.6359], ["O", 0.6295, 0.9298, 0.82], ["Mg", 0.7182, 0.2375, 0.7226], ["O", 0.8084, 0.0589, 0.959], ["Al", 0.3815, 0.4663, 0.9297], ["Al", 0.9, 0.4896, 0.7339], ["O", 0.7709, 0.5654, 0.7527], ["O", 0.3397, 0.3724, 0.8888], ["Al", 0.0882, 0.9075, 0.6381], ["O", 0.1092, 0.1088, 0.4565], ["Al", 0.6534, 0.4793, 0.7777], ["O", 0.7915, 0.1117, 0.765], ["O", 0.215, 0.0458, 0.5389], ["O", 0.1993, 0.2746, 0.4958], ["O", 0.6276, 0.6112, 0.4546], ["O", 0.2908, 0.2552, 0.6375], ["O", 0.9949, 0.2602, 0.9477], ["O", 0.1777, 0.5027, 0.651], ["Mg", 0.4466, 0.3096, 0.6109], ["O", 0.9692, 0.481, 0.7851], ["O", 0.353, 0.1597, 0.8395], ["O", 0.1061, 0.8535, 0.5836], ["O", 0.2598, 0.6873, 0.8111], ["O", 0.6261, 0.7909, 0.5455], ["Al", 0.5356, 0.506, 0.855], ["Al", 0.1285, 0.1667, 0.922], ["O", 0.5693, 0.6289, 0.6968], ["O", 0.9085, 0.8504, 0.984], ["Al", 0.1533, 0.643, 0.4952], ["O", 0.1844, 0.9347, 0.8566], ["Al", 0.6174, 0.2921, 0.8421], ["Al", 0.5699, 0.9317, 0.871], ["O", 0.1033, 0.5932, 0.446], ["O", 0.8817, 0.8963, 0.8803], ["O", 0.0049, 0.0791, 0.894], ["O", 0.6517, 0.4207, 0.8792], ["O", 0.5995, 0.3917, 0.7356], ["Al", 0.3135, 0.1022, 0.6533], ["Al", 0.8752, 0.7337, 0.8736], ["O", 0.1554, 0.3382, 0.7085], ["Al", 0.5889, 0.525, 0.6141], ["O", 0.5875, 0.5971, 0.8134], ["O", 0.7949, 0.723, 0.8241], ["O", 0.283, 0.9135, 0.9662], ["O", 0.7731, 0.7564, 0.4795], ["O", 0.1741, 0.5961, 0.7406], ["O", 0.4818, 0.5682, 0.9036], ["Mg", 0.6441, 0.7594, 0.6421], ["Al", 0.8879, 0.3879, 0.8185], ["O", 0.5853, 0.4201, 0.5722], ["Al", 0.0244, 0.8565, 0.7776], ["Al", 0.8221, 0.1452, 0.5391], ["O", 0.0943, 0.7653, 0.6608], ["Al", 0.2215, 0.4868, 0.7053], ["Al", 0.1874, 0.7691, 0.849], ["Mg", 0.1309, 0.5471, 0.8004], ["O", 0.8837, 0.3939, 0.5676], ["O", 0.7494, 0.6395, 0.9024], ["O", 0.0168, 0.2808, 0.6443], ["Al", 0.4383, 0.1326, 0.7862], ["O", 0.5835, 0.1636, 0.8104], ["O", 0.9614, 0.9314, 0.472], ["O", 0.7941, 0.1862, 0.8927], ["O", 0.5803, 0.7729, 0.8726], ["Al", 0.22, 0.3832, 0.5388], ["O", 0.8698, 0.8194, 0.5549], ["Al", 0.3169, 0.0076, 0.8429], ["Al", 0.5963, 0.6794, 0.9174], ["O", 0.0217, 0.71, 0.5157], ["Mg", 0.3711, 0.3906, 0.7776], ["Al", 0.0213, 0.9515, 0.8558], ["O", 0.0346, 0.7876, 0.8314], ["O", 0.2415, 0.7436, 0.9016], ["O", 0.544, 0.2185, 0.8899], ["Al", 0.9398, 0.1345, 0.7815], ["Mg", 0.3085, 0.9429, 0.7375], ["O", 0.8954, 0.4109, 0.8744], ["Al", 0.9694, 0.2662, 0.5885], ["O", 0.4696, 0.0984, 0.6523], ["O", 0.3662, 0.3713, 0.5576], ["O", 0.9621, 0.9967, 0.6458], ["Al", 0.1647, 0.3477, 0.6327], ["O", 0.1458, 0.5391, 0.8697], ["Al", 0.2551, 0.7217, 0.7571], ["Al", 0.8295, 0.4122, 0.5149], ["O", 0.6471, 0.7745, 0.7632], ["O", 0.5175, 0.6676, 0.6107], ["O", 0.2448, 0.5317, 0.9478], ["Al", 0.4784, 0.738, 0.5639], ["Al", 0.9453, 0.2521, 0.8821], ["O", 0.3432, 0.2283, 0.7588], ["Al", 0.7808, 0.4803, 0.9041], ["Al", 0.0051, 0.7457, 0.5699], ["Al", 0.6586, 0.0461, 0.7826], ["O", 0.5524, 0.0688, 0.7406], ["O", 0.5206, 0.4241, 0.6496], ["O", 0.8692, 0.335, 0.721], ["O", 0.6217, 0.6377, 0.9774], ["Al", 0.5798, 0.0332, 0.6842], ["O", 0.4814, 0.7784, 0.9485], ["O", 0.9693, 0.5402, 0.6901], ["O", 0.1668, 0.8543, 0.7564], ["O", 0.7512, 0.0152, 0.5279], ["O", 0.725, 0.9213, 0.6162], ["O", 0.2544, 0.7586, 0.4866], ["O", 0.3685, 0.8414, 0.5661], ["Al", 0.1996, 0.393, 0.8605], ["O", 0.2535, 0.0777, 0.7039], ["O", 0.6013, 0.0997, 0.4554], ["O", 0.0995, 0.6652, 0.9808], ["O", 0.0453, 0.1715, 0.7409], ["O", 0.9146, 0.7937, 0.7483], ["O", 0.9931, 0.9991, 0.8033], ["O", 0.2298, 0.9901, 0.6267], ["O", 0.4339, 0.3794, 0.9712], ["Al", 0.3466, 0.8481, 0.9233], ["O", 0.8368, 0.1644, 0.5949], ["Al", 0.121, 0.1388, 0.5145], ["O", 0.5051, 0.6151, 0.527], ["Al", 0.9072, 0.8138, 0.5011], ["O", 0.2832, 0.1442, 0.9213], ["Al", 0.6363, 0.7567, 0.8195], ["O", 0.7341, 0.3688, 0.807], ["O", 0.4192, 0.9098, 0.4545], ["Al", 0.2463, 0.9308, 0.5733], ["O", 0.109, 0.2798, 0.8822], ["O", 0.5978, 0.1921, 0.9721], ["Al", 0.5381, 0.7637, 0.7218], ["O", 0.1991, 0.5283, 0.5254], ["O", 0.1229, 0.1167, 0.9816], ["O", 0.9868, 0.6807, 0.9069], ["O", 0.7698, 0.5569, 0.5317], ["O", 0.1218, 0.3306, 0.5786], ["O", 0.9408, 0.2382, 0.8235], ["O", 0.7625, 0.2643, 0.501], ["Al", 0.6591, 0.6637, 0.5122], ["Al", 0.7973, 0.7163, 0.767], ["O", 0.7832, 0.4429, 0.9572], ["O", 0.721, 0.1094, 0.676], ["O", 0.4876, 0.4239, 0.4784], ["O", 0.9805, 0.1801, 0.5356], ["Al", 0.732, 0.8982, 0.5625], ["Al", 0.0523, 0.6184, 0.6536], ["Al", 0.4804, 0.4563, 0.5333], ["Al", 0.5143, 0.4816, 0.6998], ["Al", 0.8358, 0.0279, 0.906], ["Al", 0.1301, 0.6256, 0.9159], ["O", 0.499, 0.3894, 0.8203], ["O", 0.3713, 0.9868, 0.7922], ["O", 0.7343, 0.5865, 0.6218], ["O", 0.3869, 0.7815, 0.7357], ["Al", 0.2078, 0.2014, 0.7336], ["O", 0.6631, 0.0036, 0.9055], ["Al", 0.3845, 0.2177, 0.8888], ["O", 0.3701, 0.4722, 0.7221], ["Al", 0.8393, 0.5417, 0.5856], ["Al", 0.6565, 0.1573, 0.923], ["O", 0.4126, 0.9399, 0.8825]]}, "structure_after_r2scan": {"lattice_angstrom": [[11.106, 0.0, 0.0], [0.0, 11.106, 0.0], [0.0, 0.0, 31.923]], "sites_fractional": [["Si", 0.0163, 0.9979, 0.4328], ["Ge", 0.2083, 0.2338, 0.438], ["Si", 0.9928, 0.4952, 0.4332], ["Ge", 0.2978, 0.7963, 0.4372], ["Si", 0.5027, 0.0016, 0.4302], ["Ge", 0.7106, 0.2096, 0.4432], ["Si", 0.5195, 0.5015, 0.437], ["Ge", 0.722, 0.7228, 0.4254], ["Si", 0.1058, 0.3681, 0.3904], ["Ge", 0.3709, 0.1319, 0.3941], ["Si", 0.1359, 0.8745, 0.3912], ["Ge", 0.381, 0.6238, 0.3964], ["Si", 0.6225, 0.3659, 0.3941], ["Ge", 0.8706, 0.1164, 0.3963], ["Si", 0.6143, 0.8732, 0.387], ["Ge", 0.8773, 0.6181, 0.3883], ["Si", 0.9921, 0.2407, 0.3481], ["Ge", 0.2482, 0.0052, 0.3474], ["Si", 0.0058, 0.7507, 0.3484], ["Ge", 0.2453, 0.4987, 0.351], ["Si", 0.499, 0.2503, 0.3489], ["Ge", 0.7475, 0.998, 0.3477], ["Si", 0.4966, 0.7418, 0.3469], ["Ge", 0.7436, 0.4925, 0.3475], ["Si", 0.1223, 0.125, 0.3044], ["Ge", 0.3778, 0.375, 0.3044], ["Si", 0.1223, 0.625, 0.3044], ["Ge", 0.3778, 0.875, 0.3044], ["Si", 0.6223, 0.125, 0.3044], ["Ge", 0.8778, 0.375, 0.3044], ["Si", 0.6223, 0.625, 0.3044], ["Ge", 0.8778, 0.875, 0.3044], ["Si", 0.0027, 0.0, 0.2609], ["Ge", 0.2472, 0.25, 0.2609], ["Si", 0.0027, 0.5, 0.2609], ["Ge", 0.2472, 0.75, 0.2609], ["Si", 0.5027, 0.0, 0.2609], ["Ge", 0.7472, 0.25, 0.2609], ["Si", 0.5027, 0.5, 0.2609], ["Ge", 0.7472, 0.75, 0.2609], ["Si", 0.1223, 0.375, 0.2174], ["Ge", 0.3778, 0.125, 0.2174], ["Si", 0.1223, 0.875, 0.2174], ["Ge", 0.3778, 0.625, 0.2174], ["Si", 0.6223, 0.375, 0.2174], ["Ge", 0.8778, 0.125, 0.2174], ["Si", 0.6223, 0.875, 0.2174], ["Ge", 0.8778, 0.625, 0.2174], ["Si", 0.0027, 0.25, 0.1739], ["Ge", 0.2472, 0.0, 0.1739], ["Si", 0.0027, 0.75, 0.1739], ["Ge", 0.2472, 0.5, 0.1739], ["Si", 0.5027, 0.25, 0.1739], ["Ge", 0.7472, 0.0, 0.1739], ["Si", 0.5027, 0.75, 0.1739], ["Ge", 0.7472, 0.5, 0.1739], ["Si", 0.1223, 0.125, 0.1305], ["Ge", 0.3778, 0.375, 0.1305], ["Si", 0.1223, 0.625, 0.1305], ["Ge", 0.3778, 0.875, 0.1305], ["Si", 0.6223, 0.125, 0.1305], ["Ge", 0.8778, 0.375, 0.1305], ["Si", 0.6223, 0.625, 0.1305], ["Ge", 0.8778, 0.875, 0.1305], ["Si", 0.0038, 0.0014, 0.0903], ["Ge", 0.2496, 0.251, 0.085], ["Si", 0.0, 0.4955, 0.0868], ["Ge", 0.2508, 0.7498, 0.0881], ["Si", 0.504, 0.0031, 0.0833], ["Ge", 0.7474, 0.2506, 0.0862], ["Si", 0.4986, 0.5034, 0.0866], ["Ge", 0.7454, 0.7483, 0.0864], ["Si", 0.1132, 0.3695, 0.0409], ["Ge", 0.3841, 0.1356, 0.0383], ["Si", 0.1217, 0.8752, 0.049], ["Ge", 0.3778, 0.6319, 0.0404], ["Si", 0.6185, 0.3792, 0.0443], ["Ge", 0.8849, 0.1223, 0.0456], ["Si", 0.6279, 0.8734, 0.0387], ["Ge", 0.8755, 0.6198, 0.0442], ["Si", 0.0218, 0.2143, 0.9976], ["Ge", 0.2361, 0.0049, 0.0047], ["Si", 0.002, 0.7502, 0.0071], ["Ge", 0.2085, 0.5364, 0.0029], ["Si", 0.5055, 0.2722, 0.9954], ["Ge", 0.8049, 0.961, 0.0026], ["Si", 0.5228, 0.7329, 0.9958], ["Ge", 0.7317, 0.5111, 0.9988], ["O", 0.966, 0.6074, 0.5977], ["O", 0.208, 0.3999, 0.807], ["O", 0.5671, 0.8656, 0.6825], ["Al", 0.9899, 0.2706, 0.6969], ["O", 0.9132, 0.4315, 0.469], ["Al", 0.8047, 0.0387, 0.6336], ["O", 0.6183, 0.9234, 0.8185], ["Mg", 0.704, 0.2287, 0.7202], ["O", 0.8144, 0.0483, 0.958], ["Al", 0.3754, 0.4584, 0.9281], ["Al", 0.8839, 0.4815, 0.7297], ["O", 0.7571, 0.5577, 0.7501], ["O", 0.3288, 0.3689, 0.8864], ["Al", 0.076, 0.9013, 0.6348], ["O", 0.1045, 0.1034, 0.4549], ["Al", 0.6391, 0.4721, 0.7749], ["O", 0.778, 0.1005, 0.7628], ["O", 0.2092, 0.0421, 0.5368], ["O", 0.192, 0.2708, 0.4936], ["O", 0.6208, 0.6075, 0.4524], ["O", 0.278, 0.2466, 0.635], ["O", 0.9982, 0.258, 0.9505], ["O", 0.1653, 0.4934, 0.6479], ["Mg", 0.4366, 0.2962, 0.6094], ["O", 0.9555, 0.4718, 0.7806], ["O", 0.3363, 0.1443, 0.8388], ["O", 0.0939, 0.8505, 0.5797], ["O", 0.243, 0.6773, 0.8082], ["O", 0.6147, 0.7847, 0.5431], ["Al", 0.5246, 0.4992, 0.8529], ["Al", 0.1164, 0.1697, 0.9212], ["O", 0.5567, 0.6212, 0.694], ["O", 0.9065, 0.8408, 0.9846], ["Al", 0.1458, 0.6384, 0.4942], ["O", 0.1728, 0.9152, 0.8552], ["Al", 0.6027, 0.2854, 0.8383], ["Al", 0.5624, 0.9251, 0.87], ["O", 0.1009, 0.584, 0.4452], ["O", 0.8745, 0.8923, 0.8779], ["O", 0.997, 0.0788, 0.8908], ["O", 0.6408, 0.411, 0.8761], ["O", 0.5881, 0.3842, 0.7325], ["Al", 0.3026, 0.0941, 0.6507], ["Al", 0.8761, 0.7294, 0.869], ["O", 0.1419, 0.3296, 0.7067], ["Al", 0.5784, 0.5158, 0.6112], ["O", 0.5764, 0.5907, 0.8115], ["O", 0.7846, 0.7164, 0.8215], ["O", 0.2826, 0.9084, 0.9656], ["O", 0.764, 0.7533, 0.4783], ["O", 0.1635, 0.5887, 0.7361], ["O", 0.4758, 0.5607, 0.9023], ["Mg", 0.6316, 0.7479, 0.6407], ["Al", 0.874, 0.3785, 0.8137], ["O", 0.5797, 0.4132, 0.5687], ["Al", 0.0132, 0.8446, 0.7757], ["Al", 0.8133, 0.1357, 0.5365], ["O", 0.0792, 0.7571, 0.6556], ["Al", 0.2104, 0.4769, 0.7019], ["Al", 0.1692, 0.7408, 0.8504], ["Mg", 0.1157, 0.5393, 0.7941], ["O", 0.8738, 0.3857, 0.5648], ["O", 0.7441, 0.6297, 0.8995], ["O", 0.0061, 0.2722, 0.6414], ["Al", 0.421, 0.1231, 0.7854], ["O", 0.5678, 0.1559, 0.8075], ["O", 0.9563, 0.9251, 0.4703], ["O", 0.7861, 0.1803, 0.8908], ["O", 0.5746, 0.7667, 0.8715], ["Al", 0.2127, 0.3784, 0.5371], ["O", 0.8585, 0.8083, 0.5537], ["Al", 0.305, 0.9897, 0.8411], ["Al", 0.5933, 0.671, 0.9155], ["O", 0.0125, 0.7044, 0.5134], ["Mg", 0.3542, 0.3832, 0.7759], ["Al", 0.0141, 0.9456, 0.854], ["O", 0.0181, 0.7718, 0.8296], ["O", 0.2362, 0.7356, 0.9029], ["O", 0.5293, 0.2121, 0.8863], ["Al", 0.9277, 0.1208, 0.7778], ["Mg", 0.297, 0.9335, 0.7352], ["O", 0.8839, 0.4023, 0.8693], ["Al", 0.9582, 0.2579, 0.5859], ["O", 0.4592, 0.093, 0.6486], ["O", 0.3591, 0.362, 0.5552], ["O", 0.9517, 0.9922, 0.6431], ["Al", 0.1525, 0.3392, 0.6294], ["O", 0.1395, 0.5474, 0.8699], ["Al", 0.2432, 0.7136, 0.7547], ["Al", 0.8212, 0.4051, 0.5124], ["O", 0.6349, 0.7675, 0.761], ["O", 0.506, 0.6576, 0.6077], ["O", 0.2384, 0.5203, 0.9477], ["Al", 0.4679, 0.7304, 0.5614], ["Al", 0.936, 0.2424, 0.8755], ["O", 0.325, 0.2195, 0.7588], ["Al", 0.7712, 0.471, 0.9004], ["Al", 0.9958, 0.7375, 0.5681], ["Al", 0.6432, 0.0376, 0.7798], ["O", 0.5388, 0.0608, 0.7375], ["O", 0.5092, 0.4157, 0.6465], ["O", 0.8558, 0.3259, 0.7175], ["O", 0.6219, 0.6321, 0.9761], ["Al", 0.5672, 0.0254, 0.6814], ["O", 0.479, 0.7714, 0.9476], ["O", 0.9539, 0.5322, 0.6862], ["O", 0.154, 0.8451, 0.7532], ["O", 0.7471, 0.0037, 0.5247], ["O", 0.7133, 0.9151, 0.6139], ["O", 0.2459, 0.7549, 0.4854], ["O", 0.3573, 0.8332, 0.5637], ["Al", 0.1864, 0.3977, 0.86], ["O", 0.2444, 0.0696, 0.7014], ["O", 0.5973, 0.0943, 0.4532], ["O", 0.0969, 0.6565, 0.981], ["O", 0.0317, 0.1598, 0.7372], ["O", 0.9034, 0.784, 0.7457], ["O", 0.9845, 0.9882, 0.8011], ["O", 0.219, 0.9819, 0.6242], ["O", 0.4314, 0.3734, 0.9695], ["Al", 0.3421, 0.8397, 0.9226], ["O", 0.8252, 0.1564, 0.5921], ["Al", 0.1136, 0.1351, 0.5131], ["O", 0.4955, 0.6081, 0.5241], ["Al", 0.8982, 0.8102, 0.5001], ["O", 0.2708, 0.1476, 0.9221], ["Al", 0.6262, 0.7503, 0.8177], ["O", 0.7201, 0.3588, 0.8032], ["O", 0.4135, 0.9057, 0.4534], ["Al", 0.2361, 0.9243, 0.5707], ["O", 0.0954, 0.2824, 0.8808], ["O", 0.5946, 0.1887, 0.9689], ["Al", 0.5261, 0.7559, 0.7196], ["O", 0.1934, 0.5245, 0.5247], ["O", 0.117, 0.104, 0.9831], ["O", 0.9832, 0.684, 0.9064], ["O", 0.7621, 0.5501, 0.5287], ["O", 0.1116, 0.3226, 0.5754], ["O", 0.93, 0.2293, 0.8186], ["O", 0.7559, 0.2562, 0.4981], ["Al", 0.6505, 0.6573, 0.5104], ["Al", 0.7849, 0.7086, 0.7646], ["O", 0.7759, 0.436, 0.9541], ["O", 0.7085, 0.1014, 0.6734], ["O", 0.4797, 0.4185, 0.4758], ["O", 0.971, 0.1722, 0.533], ["Al", 0.722, 0.8898, 0.5606], ["Al", 0.0398, 0.6091, 0.6504], ["Al", 0.4723, 0.449, 0.531], ["Al", 0.5024, 0.4731, 0.6969], ["Al", 0.827, 0.0219, 0.9045], ["Al", 0.1225, 0.6236, 0.9193], ["O", 0.4859, 0.3844, 0.8173], ["O", 0.3594, 0.9753, 0.7902], ["O", 0.7234, 0.5773, 0.619], ["O", 0.375, 0.772, 0.7333], ["Al", 0.1942, 0.1917, 0.7309], ["O", 0.6549, 0.9998, 0.9046], ["Al", 0.369, 0.2118, 0.8864], ["O", 0.3581, 0.4599, 0.7191], ["Al", 0.8286, 0.5333, 0.5828], ["Al", 0.6443, 0.1556, 0.9186], ["O", 0.4045, 0.931, 0.8814]]}, "definitions": "The barrier for holes is the channel's valence edge less the insulator's, and that for electrons is the insulator's conduction edge less the channel's. By our own rule, the glass's valence edge passes over one filled level for every 20 anions, which in oxides usually puts it 0.2 to 0.7 eV under the highest, and with nitrogen can put it further. Its conduction edge passes over up to as many empty levels that are spread over fewer than ten atoms.", "run_times": ["r²SCAN and HSE06 on the channel's crystal in our DFT code (8 atoms): 40 s on 16 vCPUs (AMD EPYC).", "melt, quench and vibrations of the glass with PET-MAD, 6 runs (125 atoms): 3,907 to 4,171 s each on 4 vCPUs (AMD EPYC).", "r²SCAN relaxation of the glass in our DFT code, 6 runs (125 atoms): 93 to 195 s each on 16 vCPUs (AMD EPYC).", "levels of the glass in our DFT code, once with HSE06 and twice with dielectric-dependent PBE0, 6 runs (125 atoms): 194 to 330 s each on 16 vCPUs (AMD EPYC).", "melt and quench of the insulator on the channel with PET-MAD, 10 runs (251 atoms): 583 to 1,662 s each on 16 vCPUs (AMD EPYC, Intel Xeon).", "r²SCAN relaxation of the stack in our DFT code, 10 runs (251 atoms): 136 to 243 s each on 16 vCPUs (AMD EPYC, Intel Xeon)."]}